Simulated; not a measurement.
{"formula": "Gd4Hf3O12", "space_group": "P-1", "property": "surface energy and band edges", "of": {"face": "(1 -2 0)", "termination": "O, with O at 0.13 Å, O at 0.24 Å and O at 0.32 Å beneath it as cut"}, "method": {"name": "r²SCAN on a slab", "program": "dft", "known_error": "Magnets with a gap are untested, and on ten faces of other crystals ionisation energies were on average 0.8 eV too low in r²SCAN and 0.4 eV off in HSE06, and up to 1.7 and 1.1 too low."}, "notes": ["The slab was started in the crystal's magnetic order, and no other was tried at the face.", "The band edges are the crystal's own, and leave out the face's states in the gap.", "The moments are sizes, for each element's outermost atoms, however deep those lie. Each is within a sphere whose radius is about 0.4 of its atom's shortest bond, so a change in that bond at the face changes the value by that alone.", "The cut breaks 9.4 Gd–O (2.24 to 2.44 Å) and 4.7 Hf–O (2.09 to 2.13 Å) bonds per nm², for the two new faces together.", "The slab's atoms weren't shaken in DFT, so any distortion that orders the orbitals at the face may have been missed. In our tests with a U on six faces whose ions have a choice of orbitals, shaking lowered two surface energies, by 12 and 23%.", "The slab is bare and stoichiometric. A learned potential (PET-OMat, with Tb for Gd) chose its cut and starting positions, from which r²SCAN relaxed it, with its middle held. A reconstruction may have been missed.", "The values leave out spin–orbit coupling.", "The remaining notes are on the crystal's structure and ground state.", "The gap in r²SCAN is typically 20 to 30% too narrow, by our tests.", "r²SCAN can choose the wrong magnetic order, or give one to a crystal that really has none."], "caution": "The crystal's structure or ground state is in some doubt; see the notes after the results.", "structure": {"cell": {"a": 6.347, "b": 6.406, "c": 6.63, "alpha": 99.9, "beta": 97.92, "gamma": 99.96}, "sites": [["Gd", "2i", 0.3003, 0.1344, 0.6093], ["Gd", "2i", 0.384, 0.6996, 0.8677], ["Hf", "1a", 0, 0, 0], ["Hf", "2i", 0.1527, 0.6004, 0.334], ["O", "2i", 0.0114, 0.6813, 0.8724], ["O", "2i", 0.0797, 0.9045, 0.2949], ["O", "2i", 0.1668, 0.4303, 0.5738], ["O", "2i", 0.3116, 0.0638, 0.9412], ["O", "2i", 0.4056, 0.8079, 0.5623], ["O", "2i", 0.4117, 0.584, 0.1824]], "relaxed_in": "r²SCAN", "starting_structure": "a guess, made by putting other elements into another crystal's structure, and relaxing or resizing it with learned potentials", "slab": {"atoms": 228, "thickness_A": 18.1, "surface_cell": {"a": 13.19, "b": 13.26, "gamma": 102.5}}}, "values": {"surface_energy_J_per_m2": 1.07, "ionisation_energy_eV": 6.33, "electron_affinity_eV": 1.56, "gap_at_face_eV": 4.01, "filled_surface_states_above_valence_top_eV": 0.35, "empty_surface_states_below_conduction_bottom_eV": 0.41, "tensile_surface_stress_averaged_over_directions_N_per_m": 2.7, "outer_atoms_move_out_from_slab_middle_A": {"O": -0.4}, "moment_within_spheres_of_topmost_atoms_μB": {"Gd": 6.83}, "their_moment_within_spheres_in_the_crystal_μB": {"Gd": 6.84}}, "ground_state": {"method": "r²SCAN", "program": "dft", "energy_above_hull_meV_per_atom": 0, "magnetic_order": "antiferromagnetic", "kind_of_order_is_decided_in_this_method": false}, "notes_on_the_results": {"notes": ["HSE06 wasn't run on this slab, and so gives no band edges, but it gives the crystal a gap of 6.06 eV.", "The remaining notes are on the crystal's structure and ground state.", "The magnetic order is undecided, since the lowest states are too close to rank with confidence."]}, "run_times": {"this_property": ["The learned potential PET-OMat, first guess at the structure, which DFT may not use (38 atoms): 11 s on 4 vCPUs (AMD EPYC).", "The learned potential PET-OMat, screening and relaxations of candidate slabs, 6 runs: from 10 s (at most 96 atoms) to 11 min (at most 171 atoms, 12 faces) on 16 vCPUs (AMD EPYC), summing to 27 min.", "r²SCAN relaxation in a fixed cell, 5 runs (spin-polarised, cell with vacuum): from 2.9 min (152 atoms, 2 k-points, 5 steps) to 9.2 min (228 atoms, 2 k-points, 6 steps) on 16 vCPUs (AMD EPYC), summing to 29 min.", "r²SCAN relaxation in a fixed cell (228 atoms, 4 k-points, spin-polarised, cell with vacuum, 6 steps): 8.9 min on 32 vCPUs (AMD EPYC).", "r²SCAN single point, 9 runs (spin-polarised): from 21 s (38 atoms, 32 k-points) to 9.8 min (228 atoms, 6 k-points, cell with vacuum) on 16 vCPUs (AMD EPYC), summing to 41 min.", "r²SCAN single point with band energies, 5 runs (spin-polarised): from 17 s (38 atoms, 12 k-points, bands at 1 k-point) to 25 min (228 atoms, 4 k-points, bands at 14 k-points, cell with vacuum) on 16 vCPUs (AMD EPYC), summing to 64 min.", "HSE06 single point with band energies (38 atoms, 12 k-points, bands at 7 k-points, spin-polarised): 2.2 min on 32 vCPUs (Intel Xeon).", "Together these used 49 vCPU-hours.", "These runs were for 3 cuts of its faces together."]}}